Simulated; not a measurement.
{"reaction": "[VO₂(H₃PO₄)(H₂O)₃]⁺ + H₃PO₄ ⇌ [VO(H₂PO₄)(H₃PO₄)(OH)(H₂O)₂]⁺ + H₂O", "what": "Exchange of hydroxide, oxide or water for H₃PO₄, to give V(V) with 2 × phosphate, at a net charge of +1", "ligand": {"name": "phosphate", "as_a_neutral_molecule": "H₃PO₄", "SMILES_without_its_movable_protons,_and_with_its_donors_numbered": "[O-:1]P([O-:2])([O-:3])=[O:4]"}, "about": "An equilibrium in water at 25 °C and infinite dilution, of the sort that decides what wet etches, cleans and polishes dissolve and keep in solution. A complex here has one central atom, and is given in its lowest form found, with whatever number of bound waters that has. Ions and ligands are crossed to fill series, so many of these species would really precipitate, polymerise or react further, or form too slowly to be seen, and none of that is considered.", "series": ["Exchange of hydroxide, oxide or water for H₃PO₄, to give M(V) with 2 × phosphate, at a net charge of +1", "Exchange of hydroxide, oxide or water for L, with a charge of 0, to give V(V) with 2 × L, at a net charge of +1", "Exchange of hydroxide, oxide or water for H₃PO₄, to give V(V) with n × phosphate, at a net charge of +1", "Exchange of hydroxide, oxide or water for H₃PO₄, to give V(V) with 2 × phosphate, at a net charge of q"], "method": {"solvent": "There are two models of the water, both inside a continuum. The fuller one gives each solute 12 explicit outer waters, beyond any that are bound to its centre. The other has no outer waters. The continuum has no hydrogen bonds, and hydrates small or highly charged ions too weakly, so without outer waters a reaction that neutralises charge is often too favourable by many powers of ten.", "structures": "The learned potential OrbMol-v2, with a cheap continuum and corrections from DFT, searched the number of bound waters, the donors, the protons' places, the shape and the conformation. The lowest forms were then relaxed in B3LYP-D4 by PySCF, in C-PCM water with SMD's radii, with def2-SVP on H to F, def2-TZVP on heavier atoms (less the main groups' f functions), and diffuse functions on N, chalcogens and halogens. They were ranked by their free energy in ωB97M-V, the main method, less 8 kJ/mol for each bound water, which is our estimate of its gain from outer waters. The lowest was given outer waters, as were any close second and any likely form with one or two more bound waters, which may last only among outer ones. The lowest of those was then taken, by that method and the potential's vibrations, or by DFT's own where those were in doubt. It's used in every method. The model with no outer waters uses the form from which that cluster was begun, which needn't be its own lowest. Except under its clusters, a species is described below as it is with no outer waters.", "outer_waters": "The learned potential searched about 250 arrangements of the outer waters on that form, and B3LYP-D4 relaxed the whole of the likeliest cluster in which the solute keeps its protons and ligands. Its vibrations are from one-sided differences of DFT's forces, less the potential's estimate of their anharmonic error. A solute X has the chemical potential of X(H₂O)₁₂, less that of (H₂O)₁₂ at a twelfth of the liquid's concentration. One minimum so stands for the liquid's many arrangements. Bound waters may come off as it relaxes, which leaves more than 12 outer ones, and those further ones are subtracted at water's own chemical potential. The solute's conformation isn't searched again among the waters, so it may keep an inner hydrogen bond that they would really open. A free ligand, or an ion with only water's ligands, usually has the mean of two or three independent searches. Any CCSD(T) value with outer waters is ωB97M-V's, plus what CCSD(T) changes in the reaction without them, in which each proton is for this counted as H₃O⁺ less H₂O. There is none if a species has another form among the waters.", "free_energies": "All methods share the terms for nuclear motion: a rigid rotor with B3LYP-D4's unscaled harmonic vibrations, from differences of its forces, with Grimme's free-rotor entropy for modes under about 100 cm⁻¹. Small imaginary wavenumbers, which waters' nearly free turns often give, count as real. The terms include the spin's multiplicity and the symmetry number, which for a complex and its clusters is that of its donors on the nearest ideal polyhedron, halved if it's chiral and its ligand isn't. A linear complex has the whole molecule's, if that is larger. Other forms, conformers and orbital degeneracy aren't counted. Solutes are at 1 mol/L, and water is the pure liquid.", "stand_ins": "So it searched again, with a closed-shell element standing in for the centre, for the outer waters of [VO₂(H₃PO₄)(H₂O)₃]⁺, and for the outer waters of [VO(H₂PO₄)(H₃PO₄)(OH)(H₂O)₂]⁺. DFT relaxed both results with the real element, and the second was taken if it was clearly lower or a new form.", "energies": "Final energies are single points by PySCF, in the def2-TZVPD basis with density fitting, in SMD's continuum of water at 25 °C, with SMD18's radii for Br and I and at least 2 Å for each metal. Elements past Kr have def2's scalar-relativistic core potentials, and there is no other relativity, no spin–orbit coupling and no counterpoise correction. The second continuum is C-PCM, with 1.2 times the van der Waals radii (1.32 Å for H, and at least 2.4 Å for metals) and no surface tensions. The values in a vacuum are on the same structures. There most ions with two or more negative charges don't bind their last electrons, which only the basis holds in.", "water": "With outer waters, a water molecule's chemical potential is the step from (H₂O)₁₂ to (H₂O)₁₃, by the means of about 16 searches of each. Without them, it's that of one molecule in the continuum, at 55.34 mol/L.", "properties": "Charges, spins and Wiberg's bond orders are of ωB97M-V's orbitals in SMD, in intrinsic atomic orbitals that are built on the free atoms' Hartree–Fock orbitals. The frontier levels are that calculation's too, where the lowest empty one is often a diffuse state, and the dipole is about the centre of mass.", "tests": "Of 464 species that were searched again with twice the starts, 13 came out over 14 kJ/mol lower with outer waters, which is 2.5 powers of ten in a constant, and 13 as much higher. The largest fall was 25 kJ/mol. Of 925 searches of outer waters on ions that had several, 1 ended over 25 kJ/mol above their middle one, or the lower of two. Such a stray is left out, but wouldn't be noticed in a complex with a ligand, which nearly always has only one. In 189 reactions with no outer waters, ωB97M-V/def2-QZVPPD was 2.9 kJ/mol from the main method on average (4.2% of their free energies' mean size). In 189 reactions with no outer waters, ωB97M-V by Psi4 was 0.9 kJ/mol from the main method on average (1.3% of their free energies' mean size).", "runs": "The runs below include those on rival forms, whose warnings needn't apply to the forms that are used."}, "doubts": ["Some of these results are doubtful; see the notes after them."], "results": [{"model": "with 12 outer waters", "equation": "[VO₂(H₃PO₄)(H₂O)₃]⁺ + H₃PO₄ ⇌ [VO(H₂PO₄)(H₃PO₄)(OH)(H₂O)₂]⁺ + H₂O", "known_error": "We found too few measured constants of this sort to check it. As a rough guide, this is the check of our binding constants. Against 553 binding constants that were measured, or follow from measured constants, ωB97M-V's values with 12 outer waters were 2.5 powers of ten off on average (50% of their mean size), with a mean error of +1.8.", "scatter": "Independent searches of one solute's outer waters scatter by about 6 kJ/mol, which here is a standard deviation of about 1.5 in the value.", "log₁₀ K of exchange": {"ωB97M-V": -0.9, "PBE0-D3(BJ)": -0.2, "r²SCAN-D4": -0.7}, "agreement": "The 3 methods agree in sign, and span 0.7. They share the structures and the model of the water, whose errors aren't in that spread."}, {"model": "with no outer waters", "equation": "[VO₂(H₃PO₄)(H₂O)₃]⁺ + H₃PO₄ ⇌ [VO(H₂PO₄)(H₃PO₄)(OH)(H₂O)₂]⁺ + H₂O", "known_error": "We found too few measured constants of this sort to check it. As a rough guide, this is the check of our binding constants. Against 553 binding constants that were measured, or follow from measured constants, ωB97M-V's values with no outer waters were 9.3 powers of ten off on average (185% of their mean size), with a mean error of +9.3.", "log₁₀ K of exchange": {"ωB97M-V": 3.9, "PBE0-D3(BJ)": 5.7, "r²SCAN-D4": 5.5, "LC-ωPBE-D3(BJ)": 4.9}, "agreement": "The 4 methods agree in sign, and span 1.8, or 46% of ωB97M-V's value. They share the structures and the model of the water, whose errors aren't in that spread.", "in_another_continuum": {"ωB97M-V in C-PCM": 5.4}}], "free_energy's_parts_kJ_per_mol": {"ωB97M-V energy in a vacuum": -135.6, "ωB97M-V SMD solvation": 95.2, "B3LYP-D4 nuclear motion, with spin and symmetry": 18.4, "total with no outer waters": -22.0, "ωB97M-V change to the model with outer waters": 27.4, "total with 12 outer waters": 5.4}, "species": [{"species": "[VO₂(H₃PO₄)(H₂O)₃]⁺", "spin": "singlet", "coordination_number": 6, "shape": "distorted octahedral", "opposite_each_other": ["H₂O and O", "H₂O and O", "H₂O and phosphoryl O of H₃PO₄"], "bonds_to_the_centre": [{"donor": "phosphoryl O of H₃PO₄", "B3LYP-D4_lengths_Å": [1.974], "ωB97M-V_bond_orders": [0.43]}, {"donor": "O", "B3LYP-D4_lengths_Å": [1.596, 1.616], "ωB97M-V_bond_orders": [1.96, 1.84]}, {"donor": "H₂O", "B3LYP-D4_lengths_Å": [2.065, 2.21, 2.461], "ωB97M-V_bond_orders": [0.33, 0.2, 0.11]}], "ωB97M-V_charges_e": {"V": 1.4, "H₃PO₄": 0.18, "O, on average": -0.55, "H₂O, on average": 0.17}, "the_ligands'_movable_protons_are_on": {"phosphoryl O": 3}, "most_positive_proton": {"on": "O", "ωB97M-V_charge_e": 0.461, "B3LYP-D4_bond_length_Å": 0.976}, "ωB97M-V_levels_eV": {"highest filled": -10.944, "lowest empty": -0.427}, "ωB97M-V_dipole_D": 16.01, "ωB97M-V_SMD_solvation_energy_kJ_per_mol": -395.8, "B3LYP-D4_zero_point_energy_kJ_per_mol": 347.7, "symmetry_number": 1, "searched": {"relaxations by the learned potential": 660, "constitutions ranked by DFT": 75, "forms that DFT began to relax": 19}, "other_forms": [{"form": "[VO(H₂PO₄)(OH)(H₂O)₃]⁺", "spin": "singlet", "shape": "octahedral", "donors": {"phosphoryl O of H₂PO₄": 1, "H₂O": 3, "O": 1, "OH": 1}, "the_ligands'_movable_protons_are_on": {"phosphoryl O": 2}, "free_energy_above_it_with_no_outer_waters_kJ_per_mol": {"ωB97M-V": 4.7, "PBE0-D3(BJ)": 2.8, "r²SCAN-D4": -0.2, "LC-ωPBE-D3(BJ)": 5.5}}, {"form": "[VO₂(H₃PO₄)(H₂O)₂]⁺", "spin": "singlet", "shape": "trigonal bipyramidal", "donors": {"phosphoryl O of H₃PO₄": 1, "O": 2, "H₂O": 2}, "the_ligands'_movable_protons_are_on": {"phosphoryl O": 3}, "free_energy_above_it_with_no_outer_waters_kJ_per_mol": {"ωB97M-V": 2.8, "PBE0-D3(BJ)": 0.2, "r²SCAN-D4": 6.9, "LC-ωPBE-D3(BJ)": -0.8}}], "forms_compared_with_outer_waters": {"about": "Each is from its own search, and as DFT left it. Their free energies are by ωB97M-V and the learned potential's vibrations, and are unsure by about 10 kJ/mol. ", "forms": [{"form": "[VO₂(H₃PO₄)(H₂O)₃]⁺", "spin": "singlet", "shape": "octahedral", "donors": {"phosphoryl O of H₃PO₄": 1, "O": 2, "H₂O": 3}, "the_ligands'_movable_protons_are_on": {"phosphoryl O": 3}, "free_energy_kJ_per_mol": 0}, {"form": "[VO(H₂PO₄)(OH)(H₂O)₃]⁺", "spin": "singlet", "shape": "octahedral", "donors": {"phosphoryl O of H₂PO₄": 1, "H₂O": 3, "O": 1, "OH": 1}, "the_ligands'_movable_protons_are_on": {"phosphoryl O": 2}, "free_energy_kJ_per_mol": 1}]}, "its_clusters_with_outer_waters": [{"hydrogen_bonds_given_to_the_outer_waters": 7, "hydrogen_bonds_taken_from_them": 5, "ωB97M-V_charge_on_them_e": 0.54, "B3LYP-D4_bonds_to_the_centre_Å": {"phosphoryl O of H₃PO₄": [1.939], "O": [1.595, 1.629], "H₂O": [2.023, 2.148, 2.741]}, "ωB97M-V_chemical_potential_less_that_with_no_outer_waters_kJ_per_mol": -47.7}]}, {"species": "H₃PO₄", "spin": "singlet", "the_ligands'_movable_protons_are_on": {"phosphoryl O": 3}, "most_positive_proton": {"on": "O", "ωB97M-V_charge_e": 0.447, "B3LYP-D4_bond_length_Å": 0.974}, "ωB97M-V_most_negative_donor's_charge_e": -1.07, "ωB97M-V_levels_eV": {"highest filled": -11.411, "lowest empty": 0.732}, "ωB97M-V_dipole_D": 5.22, "ωB97M-V_SMD_solvation_energy_kJ_per_mol": -77.8, "B3LYP-D4_zero_point_energy_kJ_per_mol": 125.3, "symmetry_number": 1, "searched": {"relaxations by the learned potential": 176, "constitutions ranked by DFT": 1, "forms that DFT began to relax": 5}, "its_clusters_with_outer_waters": [{"hydrogen_bonds_given_to_the_outer_waters": 3, "hydrogen_bonds_taken_from_them": 3, "ωB97M-V_charge_on_them_e": 0.23, "ωB97M-V_chemical_potential_less_that_with_no_outer_waters_kJ_per_mol": -22.8}, {"hydrogen_bonds_given_to_the_outer_waters": 3, "hydrogen_bonds_taken_from_them": 5, "ωB97M-V_charge_on_them_e": 0.2, "ωB97M-V_chemical_potential_less_that_with_no_outer_waters_kJ_per_mol": -31.6}, {"hydrogen_bonds_given_to_the_outer_waters": 3, "hydrogen_bonds_taken_from_them": 4, "ωB97M-V_charge_on_them_e": 0.23, "ωB97M-V_chemical_potential_less_that_with_no_outer_waters_kJ_per_mol": -32.0}]}, {"species": "[VO(H₂PO₄)(H₃PO₄)(OH)(H₂O)₂]⁺", "spin": "singlet", "coordination_number": 6, "shape": "distorted octahedral", "opposite_each_other": ["H₂O and O", "H₂O and phosphoryl O of H₃PO₄", "OH and phosphoryl O of H₂PO₄"], "bonds_to_the_centre": [{"donor": "phosphoryl O of H₃PO₄", "B3LYP-D4_lengths_Å": [1.904], "ωB97M-V_bond_orders": [0.55]}, {"donor": "phosphoryl O of H₂PO₄", "B3LYP-D4_lengths_Å": [1.926], "ωB97M-V_bond_orders": [0.5]}, {"donor": "O", "B3LYP-D4_lengths_Å": [1.555], "ωB97M-V_bond_orders": [2.22]}, {"donor": "OH", "B3LYP-D4_lengths_Å": [1.769], "ωB97M-V_bond_orders": [1.08]}, {"donor": "H₂O", "B3LYP-D4_lengths_Å": [2.082, 2.482], "ωB97M-V_bond_orders": [0.33, 0.1]}], "ωB97M-V_charges_e": {"V": 1.5, "H₂PO₄": -0.45, "H₃PO₄": 0.14, "H₂O, on average": 0.18, "OH": -0.23, "O": -0.32}, "the_ligands'_movable_protons_are_on": {"phosphoryl O": 5}, "most_positive_proton": {"on": "O", "ωB97M-V_charge_e": 0.457, "B3LYP-D4_bond_length_Å": 0.975}, "ωB97M-V_levels_eV": {"highest filled": -11.517, "lowest empty": -1.671}, "ωB97M-V_dipole_D": 13.99, "ωB97M-V_SMD_solvation_energy_kJ_per_mol": -347.6, "B3LYP-D4_zero_point_energy_kJ_per_mol": 409.2, "symmetry_number": 0.5, "searched": {"relaxations by the learned potential": 308, "constitutions ranked by DFT": 32, "forms that DFT began to relax": 9}, "B3LYP-D4_harmonic_wavenumbers_cm⁻¹": "27 37 71 110 117 122 133 145 155 156 188 203 210 216 234 244 261 265 272 291 295 351 355 375 377 386 401 407 456 459 475 485 497 511 520 534 548 678 680 729 765 848 878 893 897 911 946 980 1012 1020 1054 1062 1074 1108 1165 1253 1282 1564 1572 2440 2854 3609 3721 3724 3727 3734 3740 3796 3800", "B3LYP-D4_atoms_Å": "V 0.000 0.000 0.000; O 0.022 1.524 1.177; P -0.145 2.126 2.564; O 0.361 3.613 2.398; O -1.509 2.054 3.166; O 0.932 1.349 3.449; O -1.748 -0.441 0.612; P -2.546 -0.966 1.799; O -3.829 -1.733 1.358; O -3.124 0.181 2.647; O -1.667 -1.938 2.634; O 0.713 -1.099 2.108; O 0.476 -1.630 -0.497; O -0.362 0.680 -1.351; O 2.031 0.456 -0.052; H 0.150 4.216 3.133; H 0.843 1.456 4.413; H -3.695 -2.572 0.879; H -2.472 0.956 2.882; H -0.674 -1.735 2.546; H 1.033 -0.452 2.770; H 1.428 -1.742 1.970; H 0.443 -1.834 -1.450; H 2.632 -0.307 0.000; H 2.312 1.089 0.632", "its_clusters_with_outer_waters": [{"hydrogen_bonds_given_to_the_outer_waters": 7, "hydrogen_bonds_taken_from_them": 4, "ωB97M-V_charge_on_them_e": 0.7, "B3LYP-D4_bonds_to_the_centre_Å": {"phosphoryl O of H₃PO₄": [1.926], "phosphoryl O of H₂PO₄": [1.941], "O": [1.563], "OH": [1.758], "H₂O": [2.03, 2.541]}, "ωB97M-V_chemical_potential_less_that_with_no_outer_waters_kJ_per_mol": -58.1}], "the_first_cluster's_B3LYP-D4_atoms_Å": "V 0.000 0.000 0.000; O 0.253 1.237 1.474; P -0.102 1.547 2.933; O 0.476 2.947 3.307; O -1.579 1.556 3.224; O 0.647 0.440 3.781; O -1.803 -0.261 0.627; P -2.633 -1.187 1.512; O -3.979 -1.576 0.894; O -2.947 -0.463 2.847; O -1.844 -2.511 1.787; O 0.559 -1.593 1.899; O 0.059 -1.554 -0.821; O -0.275 1.003 -1.167; O 2.027 0.044 -0.104; H 1.448 3.030 3.629; H 0.258 0.215 4.724; H -3.991 -2.090 -0.059; H -2.367 0.421 3.023; H -0.851 -2.338 1.898; H 0.699 -1.053 2.705; H 1.429 -1.993 1.674; H -0.115 -1.535 -1.825; H 2.456 -0.826 0.142; H 2.520 0.766 0.418; O 3.437 0.605 3.661; H 2.503 0.327 3.772; H 3.990 -0.086 4.054; O 3.470 1.754 1.176; H 3.039 2.608 1.334; H 3.551 1.341 2.068; O -0.330 -0.159 6.022; H 0.299 -0.655 6.570; H -1.075 -0.790 5.822; O -0.452 -1.500 -3.355; H -0.232 -2.332 -3.801; H 0.071 -0.781 -3.818; O 0.912 0.498 -4.440; H 1.286 0.316 -5.316; H 1.693 0.617 -3.840; O -4.063 -2.699 -1.291; H -3.689 -2.062 -1.972; H -3.491 -3.482 -1.312; O 1.405 -3.995 -0.737; H 0.964 -4.664 -0.191; H 0.797 -3.223 -0.734; O 2.879 3.230 4.152; H 3.255 2.318 4.143; H 2.872 3.503 5.082; O 2.923 -2.315 0.735; H 3.820 -2.541 1.021; H 2.578 -3.067 0.191; O -2.401 -1.745 5.325; H -2.648 -1.390 4.447; H -2.135 -2.662 5.155; O -3.102 -0.917 -2.996; H -2.158 -1.121 -3.206; H -3.559 -0.906 -3.851; O 2.943 0.813 -2.660; H 3.731 0.282 -2.852; H 2.625 0.491 -1.789"}], "notes_on_the_results": {"doubts": ["[VO₂(H₃PO₄)(H₂O)₃]⁺: Other clusters with outer waters were dropped as DFT relaxed them (in 2 attempts, a hydroxide or hydronium ion split off), so any that lasted may be untypical."]}, "run_times": ["a search by a learned potential (OrbMol-v2, with a cheap continuum), with single points by B3LYP-D4 in C-PCM water in PySCF (20 atoms): 347 s on 16 vCPUs (AMD EPYC).", "relaxation of the likeliest forms by B3LYP-D4 in C-PCM water, in PySCF, 3 runs (20 atoms): 609 to 785 s each on 8 vCPUs (AMD EPYC).", "a search by a learned potential (OrbMol-v2, with a cheap continuum), with single points and forces by B3LYP-D4 in C-PCM water in PySCF, 3 runs (20 to 28 atoms): 356 to 1,284 s each on 16 vCPUs (AMD EPYC, Intel Xeon).", "a search by a learned potential (OrbMol-v2, with a cheap continuum), with single points by B3LYP-D4 in C-PCM water in PySCF, 2 runs (3 to 8 atoms): 18 to 64 s each on 8 vCPUs (AMD EPYC).", "relaxation of the likeliest forms by B3LYP-D4 in C-PCM water, in PySCF, 2 runs (3 to 8 atoms): 17 to 136 s each on 4 vCPUs (AMD EPYC).", "vibrations by B3LYP-D4 in C-PCM water, in PySCF, 2 runs (3 to 8 atoms): 5 to 113 s each on 4 vCPUs (AMD EPYC).", "def2-TZVPD single points in PySCF, in four functionals in SMD water, and in ωB97M-V also in C-PCM and a vacuum, 14 runs (3 to 20 atoms): 11 to 1,570 s each on 4 vCPUs (AMD EPYC, Intel Xeon).", "vibrations by B3LYP-D4 in C-PCM water, in PySCF, 4 runs (17 to 25 atoms): 338 to 1,402 s each on 16 vCPUs (AMD EPYC).", "a search for forms with more bound waters by a learned potential (OrbMol-v2, with a cheap continuum), with single points by B3LYP-D4 in C-PCM water in PySCF, 2 runs (23 to 28 atoms): 79 to 111 s each on 8 vCPUs (AMD EPYC, Intel Xeon).", "a search of outer waters by a learned potential (OrbMol-v2, with a cheap continuum), 6 runs (44 to 61 atoms): 655 to 1,232 s each on 32 vCPUs (AMD EPYC, Intel Xeon).", "relaxation with outer waters by B3LYP-D4 in C-PCM water, in PySCF, 7 runs (44 to 56 atoms): 554 to 1,984 s each on 16 vCPUs (AMD EPYC, Intel Xeon).", "a search of outer waters by a learned potential (OrbMol-v2, with a cheap continuum), with a closed-shell stand-in for the centre, 3 runs (56 to 61 atoms): 1,037 to 1,948 s each on 32 vCPUs (AMD EPYC, Intel Xeon).", "def2-TZVPD single points in PySCF, in three functionals in SMD water, 3 runs (56 to 61 atoms): 1,030 to 1,878 s each on 32 vCPUs (AMD EPYC, Intel Xeon).", "vibrations with outer waters by B3LYP-D4 in C-PCM water, in PySCF, 10 runs (44 to 61 atoms): 1,465 to 5,634 s each on 32 vCPUs (AMD EPYC, Intel Xeon).", "def2-TZVPD single points in PySCF, in three functionals in SMD water, 3 runs (44 atoms): 518 to 603 s each on 16 vCPUs (Intel Xeon).", "relaxation of the likeliest forms by B3LYP-D4 in C-PCM water, in PySCF (28 atoms): 1,082 s on 16 vCPUs (AMD EPYC).", "def2-TZVPD single points in PySCF, in four functionals in SMD water, and in ωB97M-V also in C-PCM and a vacuum, 3 runs (25 atoms): 1,249 to 1,337 s each on 8 vCPUs (AMD EPYC, Intel Xeon).", "relaxation with outer waters by B3LYP-D4 in C-PCM water, in PySCF, 2 runs (61 atoms): 1,611 to 2,231 s each on 32 vCPUs (Intel Xeon)."]}